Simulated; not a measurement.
{"formula": "Y2CuAl3", "space_group": "P6_3/mmc", "property": "orbital make-up of the electronic states", "method": {"name": "r²SCAN, with Löwdin's projections of the states", "program": "our DFT code", "known_error": "In our tests on 61 crystals, our DFT code and VASP agreed within 0.05 eV on a centre and 1 point on a share nine times in ten, but another choice of orbitals often changes a share by 10 to 60% of itself, and typically moves a centre by 0.1 eV, or by 0.3 for an early metal's d and 0.7 for a metal's p."}, "notes": ["Our DFT code projects the states on free atoms' orbitals, made orthogonal by Löwdin's method, and our own script averages over energy, so counts and shares are approximate.", "A shell's centre is the mean energy of the middle 80% of its filled states, over all its element's atoms, and its marks are the means around their 10% and 90% points. Its count includes its share of the bonds, so a formally empty shell has one too.", "Energies are from the Fermi level, and states are counted down to −12 eV, or −17 for Y 4d and Al 3p. A shell may have gaps between its marks, so its centre is a mean and needn't be a level. Weight in a distant band can pull a mark far out, and the centre too.", "Densities of states are of both spins, and are converged to about 5%, except beside narrow peaks and in dips. Those at the Fermi level are averaged over about 0.1 eV, so beside a steep edge they take in its tail.", "The rest of the states lies in shells that aren't named, such as most elements' outer s, or in no orbital, as between the atoms. Most metals' empty p shells aren't projected on, so their neighbours' counts and shares take in part of that weight.", "The d shell of Y is wide enough to take in part of the neighbours' states, so its weight in the filled states and at the Fermi level can be too high."], "structure": {"cell": {"a": 5.542, "c": 8.671}, "sites": [["Y", "4f", "1/3", "2/3", 0.0684], ["Cu", "2a", 0, 0, 0], ["Al", "6h", 0.8332, 0.6664, 0.25]], "relaxed_in": "r²SCAN", "starting_structure": "a calculated one from the Alexandria database"}, "values": {"filled_shells": {"Y 4d": {"electrons_per_atom": 2.2, "centre_eV": -1.94, "lower_mark_eV": -5.4, "upper_mark_eV": -0.2}, "Cu 3d": {"electrons_per_atom": 9.7, "centre_eV": -3.3, "lower_mark_eV": -3.9, "upper_mark_eV": -2.6}, "Al 3p": {"electrons_per_atom": 2.4, "centre_eV": -2.91, "lower_mark_eV": -6.5, "upper_mark_eV": -0.7}}, "states_at_the_fermi_level_per_eV_per_atom": 0.5, "mean_states_per_eV_per_atom_in_ranges_from_the_fermi_level": {"−1.5 to 0 eV": 0.55, "−0.3 to 0 eV": 0.56, "0 to 0.3 eV": 0.53, "0 to 1.5 eV": 0.49}, "shares_at_the_fermi_level_percent": {"Y 4d": 60, "Al 3p": 23, "Cu 3d": 4, "the rest": 14}, "states_at_the_fermi_level_per_eV_per_atom_of_its_element": {"Y 4d": 0.89, "Cu 3d": 0.11, "Al 3p": 0.22}}, "ground_state": {"method": "r²SCAN", "program": "our DFT code", "energy_above_hull_meV_per_atom": 33, "magnetic_order": "none"}, "notes_on_the_results": {"notes": ["Within 1.5 eV of the Fermi level the density of states, per eV and atom and averaged over about 0.1 eV, is highest (0.80) at +0.45 eV. It stays above half of that from −2.63 to +1.08 eV, which reaches beyond those 1.5 eV. Within 1.5 eV of the Fermi level it is lowest (0.17) at +1.25 eV."]}, "run_times": {"this_property": ["Our DFT code, r²SCAN single point with density of states (12 atoms, 256 k-points, 1,568-point k-mesh for the density of states): 11 s on 16 vCPUs (AMD EPYC)."]}}